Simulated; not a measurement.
{"formula": "AuAl5Te8", "space_group": "P-42m", "property": "vacancy", "of": {"defect": "Te vacancy", "site": ["Te", "4n", 0.2703, 0.2703, 0.8759], "charge": 0}, "method": {"name": "r²SCAN+rVV10 supercell, relaxed in a fixed cell", "program": "dft", "known_error": "In 25 pure metals the vacancy's energy was 0.3 eV from the measured one on average and up to 1.1 eV off, and five vacancies other than O's in compounds with a gap were 0.2 to 1.1 eV too low; no alloy or metallic compound was checked, and of magnetic compounds only two oxides, whose O vacancies were 0.3 and 0.9 eV too high."}, "notes": ["It is in a supercell of 70 atoms that repeats every 13.3 Å.", "In the compound the chemical potential of Te is at most its element's, and wherever it is lower, the vacancy costs less by as much.", "Only the neutral defect was calculated, though in a crystal with a gap a charged one may cost less.", "An element's sites are numbered in the order in which the structure lists them.", "The values leave out spin–orbit coupling.", "The remaining notes are on the crystal's structure and ground state.", "Without spin–orbit coupling, a narrow gap in r²SCAN+rVV10 of a compound of Sb, Te, Hg or Tl can be too wide as well as too narrow."], "structure": {"cell": {"a": 5.936, "c": 12.207}, "sites": [["Au", "1a", 0, 0, 0], ["Al", "1b", 0.5, 0.5, 0.5], ["Al", "4m", 0, 0.5, 0.2493], ["Te", "4n", 0.2324, 0.2324, 0.3861], ["Te", "4n", 0.2703, 0.2703, 0.8759]], "relaxed_in": "r²SCAN+rVV10", "starting_structure": "a guess, made by putting other elements into a structure that a learned potential had relaxed, and scaling its cell"}, "values": {"formation_energy_with_its_atom_put_in_its_element_eV": 1.35, "the_same_with_no_atom_moved_eV": 3.45, "element_as": "trigonal Te (space group P3_121)", "change_of_net_moment_muB": 0.0}, "ground_state": {"method": "r²SCAN+rVV10", "program": "dft", "energy_above_hull_meV_per_atom": 17, "magnetic_order": "none"}, "notes_on_the_results": {"notes": ["Of the sites that DFT relaxed, the cheapest is Te2.", "Relaxing moves the nearest atoms: 2 Al by 0.20 Å inwards; 1 Au by 1.36 Å inwards. That counts only the distance from the site, and the whole move is up to 2.06 Å. The distances that shorten by 0.4 Å or more, to under 3.6 Å, are 2 Al–Au from 4.25 to 2.47 Å.", "The crystal's gap in r²SCAN+rVV10 is 1.16 eV, and the vacancy leaves 2.0 empty states in it, about 0.5 eV above the valence band. Its filled levels lie in the valence band or near it, so any electrons that it frees lie that low, which doesn't rule out a deep donor.", "A learned potential (PET-OMat) gave DFT its first guess. It also pushed the atoms around this vacancy to look for other minima, and the lowest that it reached in that way led DFT to the form that counts. Such a search can miss a still lower one. Also relaxed: Te2 from its first guess, 1.00 eV higher (its largest move is Au's 0.98 Å and its shortest new contact is Al–Al at 2.84 Å). A further site was relaxed only with that potential, which can't rule out Te1."]}, "run_times": {"this_property": ["The learned potential PET-OMat, relaxations of a supercell with a vacancy (69 atoms, 2 defect positions): 37 s on 16 vCPUs (Intel Xeon).", "r²SCAN+rVV10 relaxation in a fixed cell, 4 runs (4 k-points): from 42 s (70 atoms, 6 steps) to 89 s (69 atoms, 12 steps) on 16 vCPUs (AMD EPYC), summing to 3.9 min.", "r²SCAN+rVV10 single point, 8 runs (69 atoms): from 24 s (4 k-points) to 74 s (4 k-points, spin-polarised) on 16 vCPUs, summing to 5.7 min.", "r²SCAN+rVV10 single point, 2 runs (14 atoms): 15 s (20 k-points) and 22 s (40 k-points) on 4 vCPUs (AMD EPYC).", "Together these used 2.8 vCPU-hours.", "Its runs, timed or not, include those on the perfect crystal, but not any shared ones behind its element's energy."]}}